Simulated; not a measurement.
{"formula": "Mn2VO5", "space_group": "C2/c", "property": "electronic permittivity and Born charges", "method": {"name": "HSE06 perturbation theory, with the ions held, on the structure from r²SCAN+U (U = 1.7 eV on Mn and 1 eV on V), in its magnetic order", "program": "dft", "known_error": "In our tests of HSE06 on 15 magnetic insulators, beside four in which it gave no value or didn't finish, the electronic permittivity was typically 6% from the measured one, and no crystal's mean error was much over 10%, except in two compounds of Eu, whose values were 20 and 51% too high."}, "notes": ["The indices and the reflectance, at normal incidence, hold well below the gap and above the vibrations, and the polarisability is by Clausius and Mossotti's relation. A single permittivity is a mean over directions, and the single index and the reflectance follow from the mean electronic permittivity. The principal indices are listed lowest first, and the birefringence is their spread.", "Tensors have x along a and y in the plane of a and b, and a Born tensor is that of the atom at its site's listed position, with a row for each direction of the field. An element's sites are numbered in the structure's order.", "The structure's stability wasn't tested in HSE06.", "The remaining notes are on the crystal's structure and ground state.", "In our tests on oxides, the gap in r²SCAN with a U missed measured ones by 0.5 eV on average, and was about as often too wide as too narrow.", "r²SCAN+U can choose the wrong magnetic order, or give one to a crystal that really has none."], "caution": "Some of these results are doubtful; see the notes after them.", "values": {"electronic_permittivity": 5.24, "refractive_index": 2.29, "principal_refractive_indices": [2.205, 2.217, 2.437], "birefringence": 0.232, "reflectance_below_the_gap": 0.154, "electronic_polarisability_Å3_per_formula_unit": 13.8, "electronic_permittivity_tensor": [[5.39, 0, -0.54], [0, 4.92, 0], [-0.54, 0, 5.41]], "born_charges_e": [{"site": "Mn1", "mean": 4.13, "tensor": [[4.82, 0.31, -0.42], [-0.34, 3.08, -0.47], [-0.7, -0.34, 4.49]]}, {"site": "Mn2", "mean": 2.73, "tensor": [[2.76, -0.12, 0.07], [-0.15, 3.04, 0.22], [-0.46, 0.07, 2.38]]}, {"site": "V", "mean": 4.45, "tensor": [[4.76, 0, -0.38], [0, 4.45, 0], [0.2, 0, 4.14]]}, {"site": "O1", "mean": -2.62, "tensor": [[-2.18, 0, 1.07], [0, -1.74, 0], [1.48, 0, -3.95]]}, {"site": "O2", "mean": -2.05, "tensor": [[-1.92, 1.09, 1.14], [0.93, -2.29, -1.2], [0.99, -1.28, -1.96]]}, {"site": "O3", "mean": -2.29, "tensor": [[-3.16, 1.32, -1.3], [1.35, -2.13, 0.9], [-1.25, 0.87, -1.58]]}]}, "structure": {"cell": {"a": 7.706, "b": 8.265, "c": 7.169, "beta": 120.38}, "sites": [["Mn", "4a", 0, 0, 0], ["Mn", "4c", 0.25, 0.25, 0], ["V", "4e", 0, 0.3857, 0.25], ["O", "4e", 0, 0.9052, 0.25], ["O", "8f", 0.0181, 0.2627, 0.072], ["O", "8f", 0.2086, 0.4884, 0.8657]], "relaxed_in": "r²SCAN+U (U = 1.7 eV on Mn and 1 eV on V)", "starting_structure": "a calculated one from the Alexandria database"}, "ground_state": {"method": "r²SCAN+U", "program": "dft", "energy_above_hull_meV_per_atom": 35, "magnetic_order": "antiferromagnetic"}, "notes_on_the_results": {"notes": ["Where the gap without exact exchange is narrow or closed, as it is here, HSE06's electronic permittivity can be far off."]}, "run_times": {"this_property": ["HSE06 single point (16 atoms, 45 k-points, spin-polarised): 4.6 min on 16 vCPUs (Intel Xeon).", "HSE06 DFPT permittivity and Born charges with their ground state (16 atoms, 45 k-points, further k-points of its own for the field's response, spin-polarised): 4.9 min on 32 vCPUs (AMD EPYC).", "Together these used 3.8 vCPU-hours."]}}